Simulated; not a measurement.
{"formula": "NbFeAl2", "space_group": "P4/mmm", "property": "relaxed structure and formation energy", "method": {"name": "r²SCAN", "program": "dft", "known_error": "On magnetic metals in our tests, it missed measured formation enthalpies by 0.08 eV per atom and volumes by 2% on average. Its competing phases and elements may have used any of our builds. Put on one zero, their energies agreed within 0.13 meV per atom in nine of ten, but about one magnetic run in fifty ended in another state."}, "notes": ["A learned potential took the relaxation's first steps, and DFT finished it. No distortion of lower symmetry was looked for, except any that an order of spins or orbitals brings, so the crystal may be unstable against one.", "The hull is built from a list of measured and predicted phases of these elements, in the same method. Most of those were relaxed by a learned potential and then loosely by DFT, which in a few left the potential's cell as it was.", "In our tests the cohesive energies of 22 transition metals missed by 0.4 eV per atom on average, and a compound carries its elements' errors in proportion.", "The states at the Fermi level are averaged over about 0.1 eV.", "The formation energy is relative to bcc Nb, ferromagnetic bcc Fe and fcc Al.", "Our list of phases has no other structure of this formula, so none was compared.", "r²SCAN puts the magnetic metals Cr, Fe and Co too low in energy beside many of their compounds, so one that has been made can seem unstable, most of all where that element is among its competing phases. In our tests, the formation energies of CoSb, Co₂P, Zr₂Co, HfCo₂, FeGe, FeSi and Cr₃Si lay about 0.1 to 0.2 eV per atom above measured ones, but those of Pt's alloys with Cr or Fe (CrPt₃, FePt, FePt₃ and Fe₃Pt) lay about as far below.", "r²SCAN can give a metal moments that are too large, or that the real one lacks, and can choose the wrong order."], "structure": {"cell": {"a": 2.89, "c": 6.821}, "sites": [["Nb", "1a", 0, 0, 0], ["Fe", "1b", 0, 0, 0.5], ["Al", "2h", 0.5, 0.5, 0.2995]], "relaxed_in": "r²SCAN", "before_relaxation": {"source": "a calculated one from the Alexandria database", "space_group": "P4/mmm", "cell": {"a": 2.888, "c": 6.822}, "sites": [["Nb", "1a", 0, 0, 0], ["Fe", "1b", 0, 0, 0.5], ["Al", "2h", 0.5, 0.5, 0.2997]]}}, "values": {"formation_energy_eV_per_atom": -0.277, "energy_above_hull_meV_per_atom": 103, "cohesive_energy_eV_per_atom": 4.85, "band_gap_eV": 0.0, "states_at_fermi_level_per_eV_per_atom": 0.48, "unenhanced_sommerfeld_coefficient_mJ_per_K2_per_mol_of_atoms": 1.12, "density_g_per_cm3": 5.91, "volume_Å3_per_atom": 14.25, "magnetic_order": "antiferromagnetic", "kind_of_order_is_decided_in_this_method": true, "net_moment_μB_per_formula_unit": 0.0, "dimensions_of_bonding": 3, "is_polar": false, "nearest_neighbours_Å": {"Fe–Al": 2.46, "Nb–Al": 2.89}, "neighbours": {"Nb": "8 Al at 2.89 Å and 4 Nb at 2.89 Å [cuboctahedron]", "Fe": "8 Al at 2.46 Å and 4 Fe at 2.89 Å [distorted cuboctahedron]", "Al": "4 Fe at 2.46 Å, 5 Al (1 at 2.74 and 4 at 2.89 Å) and 4 Nb at 2.89 Å"}, "shortest_distances_of_other_pairs_Å": {"Nb–Fe": 3.41}, "lowest_mixture_of_other_formulas": [{"formula": "Nb2FeAl3", "space_group": "P6_3/mmc", "share_of_atoms": 0.643, "formation_energy_eV_per_atom": -0.408, "structure_is_from": "Alexandria"}, {"formula": "Fe2Al", "space_group": "P-3m1", "share_of_atoms": 0.214, "formation_energy_eV_per_atom": -0.227, "structure_is_from": "Alexandria"}, {"formula": "NbAl3", "space_group": "I4/mmm", "share_of_atoms": 0.143, "formation_energy_eV_per_atom": -0.481, "structure_is_from": "the Materials Project"}], "energy_above_that_mixture_meV_per_atom": 103}, "run_times": {"relaxation_and_ground_state": ["The learned potential PET-OMat, first guess at the structure, which DFT may not use (4 atoms): 9 s on 4 vCPUs (AMD EPYC).", "r²SCAN single point, 16 runs: from 5 s (4 atoms, 576 k-points, light settings) to 30 s (8 atoms, 720 k-points, spin-polarised) on 4 vCPUs (AMD EPYC), summing to 3.6 min.", "r²SCAN single point (16 atoms, 144 k-points, spin-polarised, light settings): 12 s on 16 vCPUs (AMD EPYC).", "r²SCAN relaxation (4 atoms, 648 k-points, spin-polarised, 5 steps): 14 s on 4 vCPUs (AMD EPYC).", "r²SCAN relaxation, 4 runs (spin-polarised): from 9 s (8 atoms, 294 k-points, 5 steps) to 53 s (8 atoms, 360 k-points, 8 steps) on 16 vCPUs (AMD EPYC), summing to 88 s.", "r²SCAN relaxation, with its SCF unconverged (4 atoms, 576 k-points, spin-polarised, 3 steps): 1.8 min on 4 vCPUs (AMD EPYC).", "r²SCAN relaxation, 2 runs (4 atoms, spin-polarised): 50 s (3,468 k-points, 6 steps) and 2.7 min (576 k-points, 11 steps) on 16 vCPUs (AMD EPYC).", "r²SCAN relaxation (4 atoms, 845 k-points, spin-polarised, 5 steps): 41 s on 4 vCPUs (AMD EPYC).", "r²SCAN single point with band energies (8 atoms, 720 k-points, bands at 193 k-points, spin-polarised): 10 s on 16 vCPUs (AMD EPYC).", "Together these used 1.9 vCPU-hours."]}}